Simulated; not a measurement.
{"step": "cyclo[CCH(O)CH2CH2CCHCH2CH2]* + O* → cyclo[CCH(O)CH2CH2CCHCH2CH]* + OH*", "face": "Ir(111)", "about": "Part of a network of reactions for the thermal atomic layer deposition of Ir on itself. The slab was cut from the crystal at rev-vdW-DF2's lattice (a = 3.859 Å), and is 11.1 Å thick, with its lowest 67% of atoms held. In rev-vdW-DF2's tests of this slab with Cl, CO and an adatom, a finer k-mesh than the energies' moved an energy of adsorption by up to 0.02 eV (1.0%), a wider cell (where the site was the same) by 0.05 eV (2.3%), and more held layers by 0.06 eV (2.9%), where the percentages are of those energies' mean size.", "method": "Plane-wave PAW DFT in our DFT code. rev-vdW-DF2 made the structures and vibrations, from starts that learned potentials proposed, and r²SCAN+rVV10, optB88-vdW and RPBE are single points on those structures. optB88-vdW is close kin to rev-vdW-DF2, so their agreement shows little, and RPBE has no dispersion, so it binds large fragments too weakly. A star marks what is adsorbed. Each fragment is alone in its cell on a clean face, where a film that grows is crowded and rough. Energies are electronic, with no zero-point energy unless they say so. The slab is Ir150, with its lowest 100 atoms held, in a cell of 1.61 nm² by 27.5 Å, with a dipole correction. Its k-mesh is 2×2 shifted for structures and 3×3 shifted for energies, which are extrapolated from a Gaussian smearing of 0.2 eV. Each energy had a search for lower electronic states. rev-vdW-DF2's also tested for a magnet, and the other methods have spin only where it found one. Wavenumbers are with the slab held still, so by the reduced mass the stretch of a bond to one of its atoms is too low, by up to about half where that atom is much the lighter. Reactants and products are each at their lowest found, and apart, from runs that aren't among those timed here. Atoms count as bonded within 1.22 times the sum of their covalent radii plus 0.1 Å, and hollows of different stacking aren't told apart.", "search": "The learned potential PET-MAD began 18 scans and 40 guesses with the bonds half made, and refined the lowest, which it also tried at 24 other places. Another learned potential climbed from 32 copies of the lowest tops. DFT tried 1 of the lowest paths, and a lower one may exist. Moves between sites and conformers are taken to be faster than the step. One calculator jumped between all these structures, which is the likely cause of any warning on its trajectory's energy.", "known_errors": ["Against 15 barriers of small molecules on Ru, Rh, Ir and NiAl, derived from measurements (three are those of functionals that match molecular beams, one of them RPBE), the mean absolute error was 0.41 eV (46% of the mean size) in rev-vdW-DF2, 0.50 (55%) in r²SCAN+rVV10, 0.35 (39%) in optB88-vdW and 0.16 (18%) in RPBE. On average rev-vdW-DF2 put the 7 from the gas 0.56 eV (77%) too low, the 5 splittings on the surface 0.29 eV (31%) too low and the 3 recombinations 0.28 eV (22%) too high. In rev-vdW-DF2, 29 differences between them of over 0.2 eV (0.87 on average) were 58% off, and 86% had the right sign. So rev-vdW-DF2 missed our pass mark (0.2 eV and 25%, with differences under 50% off and 85% right in sign). RPBE met it. Trends between faces are barely tested. No measured case had a halogen, a precursor or a large ligand, or was on Mo or a silicide.", "A random 162 steps were searched again on PET-MAD alone, about three times as hard and from another seed. In rev-vdW-DF2 its top was over 0.1 eV lower (about 14% of a typical barrier) in 24, and that much higher in 11. Only 10 of the lower ones were converged saddles that lead to the products, and those were at most 0.5 eV lower.", "As a test of the program alone, VASP made r²SCAN+rVV10 single points on the same structures for 1099 steps of smaller fragments without spin. Its barriers differed from our DFT code's by a mean 0.004 eV (0.6% of their mean size), and by at most 0.03."], "outcome": "The top is a saddle that was converged on DFT's forces, with a negative curvature along its mode. DFT relaxations from its two sides gave the structures before and after it. Those could stop at 0.05 eV/Å, so either may be a shelf and no true minimum.", "top_above_the_reactants_eV": {"rev-vdW-DF2": 0.94, "r²SCAN+rVV10": 1.04, "optB88-vdW": 1.02, "RPBE": 1.02, "range": "0.10 eV, 10% of their mean size (0.10 eV without RPBE)"}, "reaction_energy_eV": {"rev-vdW-DF2": -0.36, "r²SCAN+rVV10": -0.36, "optB88-vdW": -0.33, "RPBE": -0.35, "range": "0.03 eV, 9% of their mean size (0.03 eV without RPBE)", "signs": "agree"}, "rates": {"about": "By transition-state theory, at kT/h over the highest in free energy of the top and the two sides, with no tunnelling, diffusion or count of equivalent paths. Where two fragments meet, a constant is per site, and is to be multiplied by both coverages. The adsorbate's atoms vibrate harmonically on a rigid slab, with imaginary modes and those under 50 cm⁻¹ raised to that, which understates the entropy of what is loosely bound.", "°C": [200, 300, 400], "forward": {"rev-vdW-DF2_zero_point_change_to_the_top_eV": -0.14, "rev-vdW-DF2_prefactor_over_the_top_at_300_°C_per_s": "8.8e+12", "log10_rate_constant_per_s": {"rev-vdW-DF2": [4.3, 5.9, 7.0], "r²SCAN+rVV10": [3.3, 5.0, 6.3], "optB88-vdW": [3.5, 5.2, 6.4], "RPBE": [3.6, 5.3, 6.5], "range": [1.0, 0.9, 0.7], "range_without_RPBE": [1.0, 0.9, 0.7]}}, "backward": {"rev-vdW-DF2_zero_point_change_to_the_top_eV": -0.15, "rev-vdW-DF2_prefactor_over_the_top_at_300_°C_per_s": "5.9e+12", "log10_rate_constant_per_s": {"rev-vdW-DF2": [0.4, 2.6, 4.1], "r²SCAN+rVV10": [-0.6, 1.8, 3.4], "optB88-vdW": [0.0, 2.2, 3.8], "RPBE": [-0.2, 2.1, 3.7], "range": [1.0, 0.8, 0.7], "range_without_RPBE": [1.0, 0.8, 0.7]}}}, "in_rev-vdW-DF2": {"apart": {"cyclo[CCH(O)CH2CH2CCHCH2CH2]*": "O to 1 Ir; C to 2 Ir (×2); H to 1 Ir; C to 1 Ir", "O*": "O to 3 Ir", "OH*": "O to 2 Ir", "cyclo[CCH(O)CH2CH2CCHCH2CH]*": "O to 1 Ir; C to 2 Ir (×2); C to 1 Ir (×2)"}, "along_the_path": {"before": {"eV_against_the_top_on_the_structures_mesh": -0.8, "parting_C5–H6_Å": 1.16, "forming_H6–O20_Å": 2.9, "bonded": "O to 1 Ir; C to 2 Ir (×2); H to 1 Ir; C to 1 Ir; O to 3 Ir"}, "top": {"eV_against_the_top_on_the_structures_mesh": 0.0, "parting_C5–H6_Å": 1.42, "forming_H6–O20_Å": 1.47, "bonded": "O to 1 Ir; C to 2 Ir (×2); C to 1 Ir (×2); H to 1 Ir; O to 2 Ir"}, "after": {"eV_against_the_top_on_the_structures_mesh": -1.06, "parting_C5–H6_Å": 2.28, "forming_H6–O20_Å": 0.98, "bonded": "O to 1 Ir; C to 2 Ir (×2); C to 1 Ir (×2); O to 2 Ir"}}, "at_the_top": {"bonds_to_the_slab_Å": {"O1–Ir(s)": [1.97], "C4–Ir(s)": [2.09, 2.09], "C5–Ir(s)": [2.31], "H6–Ir(s)": [1.86], "C11–Ir(s)": [2.13], "C13–Ir(s)": [2.1, 2.12], "O20–Ir(s)": [2.04, 2.05]}, "own_bonds_Å": {"O1–C2": 1.42, "C2–C4": 1.52, "C4–C5": 1.51, "C5–C8": 1.54, "C8–C11": 1.53, "C11–C13": 1.5, "C13–C14": 1.52, "C2–C17": 1.54, "C14–C17": 1.54}, "bader_charge_e": -1.3, "bader_charges_e": {"O1": -0.91, "C2": 0.51, "C4": -0.21, "C5": -0.18, "C8": 0.05, "C11": -0.08, "C13": -0.2, "C14": 0.04, "C17": 0.04, "O20": -0.81}, "work_function_eV": {"clean": 5.75, "with_it": 5.0}, "d_band_centre_of_the_bonded_atoms_when_clean_eV": -2.13, "largest_move_of_a_slab_atom_Å": 0.13, "wavenumbers_cm-1": "1305i 135 152 199 215 224 265 291 314 334 372 377 414 425 465 487 537 561 580 646 660 714 783 804 816 846 870 905 932 953 978 986 1010 1043 1073 1086 1098 1125 1146 1176 1186 1225 1242 1247 1274 1305 1307 1385 1388 1405 1439 2805 2828 2849 2896 2915 2928 2954 2959 3000", "structure_Å": "O1 0.00 0.00 2.05; C2 1.08 0.68 2.66; H3 1.59 -0.05 3.33; C4 2.12 1.20 1.68; C5 3.31 1.97 2.20; H6 4.61 1.78 1.68; H7 3.83 1.33 2.95; C8 3.10 3.37 2.81; H9 4.06 3.90 2.84; H10 2.78 3.27 3.86; C11 2.08 4.24 2.07; H12 1.94 5.20 2.60; C13 0.77 3.60 1.73; C14 -0.11 2.99 2.81; H15 -1.08 2.68 2.36; H16 -0.36 3.79 3.54; C17 0.49 1.79 3.56; H18 -0.30 1.33 4.17; H19 1.27 2.12 4.27; O20 5.94 1.15 1.60; Ir(s) -0.13 -0.11 0.08; Ir(s) 2.61 -0.06 0.09; Ir(s) 1.24 2.30 0.13; Ir(s) 3.97 2.32 0.02; Ir(s) 2.64 4.69 0.06; Ir(s) -0.11 4.62 0.11; Ir(s) 5.41 -0.11 0.07; Ir(s) 6.74 2.26 0.08"}}, "notes": ["Whatever has over nine atoms other than H is in a wider cell than the rest. Each energy is taken against its own cell's clean slab."], "run_times": ["a search for a fragment's poses with the learned potential PET-MAD (169 atoms): 1,011 s on 16 vCPUs (AMD EPYC).", "a search for a step's saddles with the learned potential PET-MAD (170 atoms): 2,922 s on 16 vCPUs (AMD EPYC).", "rev-vdW-DF2 search for a saddle and its ends in our DFT code, with the learned potential PET-MAD choosing the steps (170 atoms): 1,257 s on 16 vCPUs (AMD EPYC).", "rev-vdW-DF2 relaxation of a slab in our DFT code (150 atoms): 177 s on 16 vCPUs (AMD EPYC).", "a run of our DFT code that needed more memory, 2 runs (150 to 170 atoms): 240 to 381 s each on 16 vCPUs (AMD EPYC).", "rev-vdW-DF2 single point on a slab in our DFT code, with a search for lower electronic states, 2 runs (150 to 170 atoms): 639 to 864 s each on 32 vCPUs (AMD EPYC, Intel Xeon).", "r²SCAN+rVV10 single point on a slab in our DFT code, with a search for lower electronic states, 2 runs (150 to 170 atoms): 447 to 941 s each on 16 vCPUs (AMD EPYC).", "optB88-vdW single point on a slab in our DFT code, with a search for lower electronic states, 2 runs (150 to 170 atoms): 182 to 370 s each on 16 vCPUs (AMD EPYC).", "RPBE single point on a slab in our DFT code, with a search for lower electronic states, 2 runs (150 to 170 atoms): 120 to 243 s each on 16 vCPUs (AMD EPYC).", "rev-vdW-DF2 single point on a slab in our DFT code, with a search for lower electronic states (150 atoms): 62 s on 16 vCPUs (AMD EPYC).", "searches for saddles and their ends with a learned potential, and not DFT (170 atoms): 20 s on one shared H100.", "rev-vdW-DF2 force constants of an adsorbate by finite differences in our DFT code, 4 runs (170 atoms): 2,029 to 2,552 s each on 16 vCPUs (AMD EPYC)."]}